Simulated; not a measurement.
{"formula": "MnGeON", "space_group": "P4/nmm", "property": "pair of antisites", "of": {"defect": "Ge and Mn on each other's sites", "charge": 0}, "method": {"name": "r²SCAN+rVV10 supercell, relaxed in a fixed cell", "program": "dft", "known_error": "It wasn't checked against measurement; in our tests larger cells changed it by up to 0.52 eV, and may change it by more where the two atoms aren't neighbours or leave their sites."}, "notes": ["The remaining notes are on the crystal's structure and ground state.", "r²SCAN+rVV10 can give a metal moments that are too large, or that the real one lacks, and can choose the wrong order."], "caution": "The crystal's structure or ground state is in some doubt; see the notes after the results.", "values": {"energy_to_exchange_two_nearby_atoms_eV": null}, "structure": {"origin_choice": 2, "cell": {"a": 3.658, "c": 8.146}, "sites": [["Mn", "2a", 0.75, 0.25, 0], ["Ge", "2c", 0.25, 0.25, 0.3772], ["O", "2b", 0.75, 0.25, 0.5], ["N", "2c", 0.25, 0.25, 0.9292]], "relaxed_in": "r²SCAN+rVV10", "starting_structure": "a calculated one from the Open Quantum Materials Database"}, "ground_state": {"method": "r²SCAN+rVV10", "program": "dft", "energy_above_hull_meV_per_atom": 349, "magnetic_order": "antiferromagnetic"}, "notes_on_the_results": {"notes": ["Its energy isn't settled. Of the 16 atoms over 5.1 Å away, it moves 1 by more than the 0.5 Å that is allowed. The largest such move is O's 0.63 Å, so the supercell may be too small for it, or the crystal unstable. The crystal itself has a lower form, into which the defect lets it relax. With both atoms back on their own sites, the supercell of 64 atoms relaxes to 36 meV per atom under the crystal, or 2.32 eV in all. There O has moved furthest, by 1.17 Å, and to within 0.1 Å the space group is Cm. In a supercell of 64 atoms that repeats every 10.3 Å, the calculation gave 2.12 eV for the exchange of Ge–Mn (3.58 Å). The swap is set against the supercell relaxed without it, which lies 2.32 eV under the undistorted crystal. The cell's net moment changed by 1.65 μB. A lone swap's energy in this crystal may be very different, so nothing here counts as a value. A learned potential (PET-OMat) finds the crystal itself ready to distort, as DFT does, so DFT started from the undistorted crystal. Other minima weren't looked for, and one may be lower.", "The remaining notes are on the crystal's structure and ground state.", "Another structure of this formula, one from OQMD in space group Pmc2_1, lies 8 meV per atom below the crystal.", "The ground state's bands, in r²SCAN+rVV10, touch or overlap only slightly, and that functional can close a real gap."]}, "run_times": {"this_property": ["The learned potential PET-OMat, relaxations of a supercell with an antisite pair (64 atoms, 1 defect position): 18 s on 16 vCPUs (AMD EPYC).", "r²SCAN+rVV10 relaxation in a fixed cell, 2 runs (64 atoms, 16 k-points, spin-polarised): 2.1 min (12 steps) and 2.4 min (14 steps) on 16 vCPUs (AMD EPYC).", "r²SCAN+rVV10 single point, 4 runs (spin-polarised): from 15 s (8 atoms, 1,600 k-points) to 5.9 min (64 atoms, 200 k-points) on 16 vCPUs (AMD EPYC), summing to 12 min.", "r²SCAN+rVV10 single point (8 atoms, 128 k-points, spin-polarised): 11 s on 4 vCPUs (AMD EPYC).", "Together these used 4.5 vCPU-hours.", "Its runs, timed or not, include those on the perfect crystal."]}}